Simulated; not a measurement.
{"formula": "Mg2Pd3Cu2", "space_group": "C2/m", "property": "relaxed structure and formation energy", "method": {"name": "r²SCAN", "program": "dft", "known_error": "On alloys and other crystals with few anions or none in our tests, it missed measured formation enthalpies by 0.05 eV per atom and volumes by 1.5% on average. Its competing phases and elements may have used any of our builds. Put on one zero, their energies agreed within 0.13 meV per atom in nine of ten, but about one magnetic run in fifty ended in another state."}, "notes": ["A learned potential took the relaxation's first steps, and DFT finished it. No distortion of lower symmetry was looked for, except any that an order of spins or orbitals brings, so the crystal may be unstable against one.", "The hull is built from a list of measured and predicted phases of these elements, in the same method. Most of those were relaxed by a learned potential and then loosely by DFT, which in a few left the potential's cell as it was.", "In our tests the cohesive energies of 22 transition metals missed by 0.4 eV per atom on average, and a compound carries its elements' errors in proportion.", "The states at the Fermi level are averaged over about 0.1 eV.", "A label such as Pd1 counts that element's sites, in the structure's order.", "The formation energy is relative to hcp Mg, fcc Pd (ferromagnetic in r²SCAN, unlike the real metal; the moments lower that metal by about 10 meV per Pd atom) and fcc Cu.", "Our list of phases has no other structure of this formula, so none was compared."], "structure": {"cell": {"a": 8.308, "b": 4.019, "c": 6.157, "beta": 100.29}, "sites": [["Mg", "4i", 0.2994, 0, 0.8416], ["Pd", "2a", 0, 0, 0], ["Pd", "4i", 0.4081, 0, 0.2947], ["Cu", "4i", 0.1283, 0, 0.4296]], "relaxed_in": "r²SCAN", "before_relaxation": {"source": "a calculated one from the Alexandria database", "space_group": "C2/m", "cell": {"a": 8.391, "b": 4.058, "c": 6.255, "beta": 100.71}, "sites": [["Mg", "4i", 0.299, 0, 0.8421], ["Pd", "2a", 0, 0, 0], ["Pd", "4i", 0.4091, 0, 0.2931], ["Cu", "4i", 0.1297, 0, 0.4305]]}}, "values": {"formation_energy_eV_per_atom": -0.407, "energy_above_hull_meV_per_atom": 74, "cohesive_energy_eV_per_atom": 3.77, "band_gap_eV": 0.0, "states_at_fermi_level_per_eV_per_atom": 0.34, "unenhanced_sommerfeld_coefficient_mJ_per_K2_per_mol_of_atoms": 0.81, "density_g_per_cm3": 8.13, "volume_Å3_per_atom": 14.45, "magnetic_order": "none", "dimensions_of_bonding": 3, "is_polar": false, "nearest_neighbours_Å": {"Cu–Cu": 2.44, "Pd–Cu": 2.6, "Mg–Cu": 2.68}, "neighbours": {"Mg": "3 Cu (1 at 2.68 and 2 at 2.75 Å), 7 Pd at 2.68 to 2.83 Å and 2 Mg at 3.01 Å [cuboctahedron]", "Pd1": "2 Cu at 2.67 Å, 6 Mg (4 at 2.68 and 2 at 2.83 Å) and 4 Pd at 2.90 Å [cuboctahedron]", "Pd2": "5 Cu (1 at 2.60, 2 at 2.68 and 2 at 2.74 Å), 4 Mg (2 at 2.68, 1 at 2.71 and 1 at 2.77 Å) and 3 Pd (1 at 2.71 and 2 at 2.90 Å) [cuboctahedron]", "Cu": "3 Cu (1 at 2.44 and 2 at 2.87 Å), 6 Pd at 2.60 to 2.74 Å and 3 Mg (1 at 2.68 and 2 at 2.75 Å) [cuboctahedron]"}, "lowest_mixture_of_other_formulas": [{"formula": "Mg2Pd3Cu", "space_group": "P-3m1", "share_of_atoms": 0.857, "formation_energy_eV_per_atom": -0.56, "structure_is_from": "Alexandria"}, {"formula": "Cu", "share_of_atoms": 0.143}], "energy_above_that_mixture_meV_per_atom": 74}, "notes_on_the_results": {"notes": ["No lower state came from starting with parallel spins."]}, "run_times": {"relaxation_and_ground_state": ["The learned potential PET-MAD, first guess at the structure, which DFT may not use (7 atoms): 12 s on 4 vCPUs (Intel Xeon).", "r²SCAN single point, 5 runs (7 atoms): from 9 s (360 k-points, light settings) to 23 s (864 k-points) on 4 vCPUs (AMD EPYC), summing to 76 s.", "r²SCAN relaxation, 2 runs (7 atoms): 12 s (400 k-points, 7 steps) and 15 s (864 k-points, 4 steps) on 16 vCPUs (AMD EPYC).", "r²SCAN single point with band energies (7 atoms, 480 k-points, bands at 596 k-points): 15 s on 16 vCPUs (AMD EPYC).", "Together these used 17 vCPU-minutes."]}}